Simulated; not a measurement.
{"formula": "PbO2", "space_group": "Pbcn", "property": "point defect", "of": {"defect": "In on Pb's site"}, "method": {"name": "r²SCAN supercell at one k-point, searched from several starting structures in PBEsol, corrected for its size, and set against HSE06's band edges", "program": "VASP 6.6.1, with our DFT code for the band edges and the permittivity, and pydefect 0.10.1 for the correction", "known_error": "Twenty-four acceptors' levels were 0.26 eV from measured ones on average, and mostly too deep; formation energies were 0.5 eV off for Schottky and Frenkel pairs, nearly all in halides, and a like calculation of neutral oxygen vacancies was 0.8 eV off; those tests had no host whose gap r²SCAN closes."}, "notes": ["Charges from +3 to −1 were calculated, in a supercell of 48 atoms whose images lie 9.5 Å apart. There, at one mean-value k-point, away from Γ, VASP relaxed 15 defect structures with PBEsol, and then, with r²SCAN, the best at each charge that the defect held. A relaxation stops, often at its first step in the second functional, once it is predicted to gain under 4 meV more in the first or 8 meV in the second, and that gain is counted. One that runs out of steps may have up to 50 meV left. The size correction (after Kumagai and Oba) uses a static permittivity of 18 to 23 by axis, from our DFT code's perturbation theory with r²SCAN. That functional gives this crystal next to no gap, so the permittivity is a rough one, from a coarse k-mesh that avoids the points of high symmetry, and with the response to a field in HSE06.", "Only the nearest neighbours are listed, so longer bonds may be left out.", "The values leave out spin–orbit coupling."], "caution": "Some of these results are doubtful; see the notes after them.", "values": {"host_band_gap_eV": 0.2, "stable_charges": null, "transition_levels": null, "formation_energy_with_fermi_level_at_valence_band_top_eV": {"+1": null}, "formation_energy_with_fermi_level_in_mid_gap_eV": null, "growth_for_these_energies": {"chemical_potentials_from_elements_at_0_K_eV": {"In": -4.25, "Pb": -2.39}, "in_equilibrium_with": ["solid In₂O₃ from the Materials Project", "solid Pb₃O₄ from the Materials Project"]}}, "structure": {"cell": {"a": 5.044, "b": 5.949, "c": 5.479}, "sites": [["Pb", "4c", 0, 0.179, 0.25], ["O", "8d", 0.2325, 0.0958, 0.5722]], "relaxed_in": "r²SCAN", "starting_structure": "a measured one from the Crystallography Open Database"}, "ground_state": {"method": "r²SCAN", "program": "our DFT code", "energy_above_hull_meV_per_atom": 0, "magnetic_order": "none"}, "notes_on_the_results": {"notes": ["Aligned by the mean electrostatic potential, HSE06's valence-band top lies 0.69 eV below r²SCAN's, and its conduction-band bottom 0.46 eV below r²SCAN's, whose bands overlap by 0.03 eV with the supercell's settings. Since its bands meet or nearly do, r²SCAN's edges needn't be the same states as HSE06's, so whatever rests on them is rough. Unless it is said below, a deep level stays put while those edges move, so its depth changes by that edge's shift.", "It isn't known whether the defect can turn negative.", "At a charge of +2, with one unpaired electron and 69% of the atoms' spin on two O, it has 5 O at 2.02 to 2.31 Å, where Pb had 6 O at 2.14 to 2.24 Å (of which 1 O is now 2.67 Å away), and lies 0.4 Å off the site, and one O atom has moved 1.6 Å off its site, and two O have formed a bond of 1.36 Å.", "By these energies the crystal can't form from O₂ at 1000 K and 1 bar (−1.10 eV for O), so the growth that needs the least of that gas is taken, whether or not it is the best.", "These further numbers aren't settled. By r²SCAN's own states, at +2, +1, 0 and −1, (+2/+1) lies 0.58 eV inside the conduction band, and (+1/0) lies 1.08 eV inside the conduction band.", "Whether a charge more negative than +1 is stable isn't known, since that turns on an energy that this method can't give.", "These numbers aren't settled, and are only for information. The charges that came out stable are +1 and 0. With the Fermi level at the valence-band top, the formation energy came out at −0.44 eV or less at a charge of +1, −0.37 eV or less at 0 and 2.46 eV at −1. A bound isn't a run's energy, but that of the next charge with a weakly bound carrier added. In mid-gap the formation energy came out at −0.37 eV or less.", "With the Fermi level at the valence-band top, the formation energy is −0.41 eV at a charge of +2. By these runs that charge is never stable, and in a larger cell the defect may not keep it.", "Another form of this crystal is 2 meV per atom lower, so this one may be unstable to a distortion that this supercell can't hold.", "The remaining notes are on the crystal's structure and ground state.", "The ground state's bands, in r²SCAN, touch or overlap only slightly, and that functional can close a real gap."]}, "run_times": {"this_property": ["Our DFT code, r²SCAN single point (12 atoms, 54 k-points): 4 s on 4 vCPUs (AMD EPYC 9R45).", "Our DFT code, HSE06 single point with band energies, 3 runs (12 atoms, 108 k-points, bands at 4 k-points): 75 to 94 s each on 16 vCPUs (AMD EPYC), summing to 4.3 min.", "Our DFT code, r²SCAN single point with band energies (12 atoms, 108 k-points, bands at 4 k-points): 5 s on 4 vCPUs (AMD EPYC 9R45).", "Our DFT code, r²SCAN DFPT permittivity and Born charges with their ground state, stopped by an error (12 atoms, 54 k-points): 2.1 min on 16 vCPUs (AMD EPYC).", "Our DFT code, HSE06 DFPT permittivity and Born charges with their ground state (12 atoms, 54 k-points): 6.7 min on 16 vCPUs (Intel Xeon 6975P-C).", "Our DFT code, r²SCAN DFPT Γ-point phonons with their ground state (12 atoms, 54 k-points): 12 min on 16 vCPUs (Intel Xeon).", "pydefect, finite-size charge corrections, 15 runs: 2 to 3 s each on 4 vCPUs, summing to 32 s.", "Its runs, timed or not, include those on the perfect crystal, and any on an element, but not those behind its hull of competing phases."]}}